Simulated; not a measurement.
{"step": "O3* → O2* + O*", "face": "Rh(111)", "about": "Part of a network of reactions for the thermal atomic layer deposition of Rh on itself. The slab was cut from the crystal at rev-vdW-DF2's lattice (a = 3.811 Å), and is 6.6 Å thick, with its lowest 50% of atoms held. In rev-vdW-DF2's tests of this slab with Cl, CO and an adatom, a finer k-mesh than the energies' moved an energy of adsorption by up to 0.01 eV (0.6%), a wider cell (where the site was the same) by 0.04 eV (2.1%), and more held layers by 0.06 eV (3.0%), where the percentages are of those energies' mean size. The clean slab has no moment in rev-vdW-DF2, but r²SCAN+rVV10 has a magnetic state that is 3 meV an atom lower, which isn't used.", "method": "Plane-wave PAW DFT in our DFT code. rev-vdW-DF2 made the structures and vibrations, from starts that learned potentials proposed, and r²SCAN+rVV10, optB88-vdW and RPBE are single points on those structures. optB88-vdW is close kin to rev-vdW-DF2, so their agreement shows little, and RPBE has no dispersion, so it binds large fragments too weakly. A star marks what is adsorbed. Each fragment is alone in its cell on a clean face, where a film that grows is crowded and rough. Energies are electronic, with no zero-point energy unless they say so. The slab is Rh64, with its lowest 32 atoms held, in a cell of 1.01 nm² by 22.5 Å, with a dipole correction. Its k-mesh is 2×2 shifted for structures and 3×3 shifted for energies, which are extrapolated from a Gaussian smearing of 0.2 eV. Each energy had a search for lower electronic states. rev-vdW-DF2's also tested for a magnet, and the other methods have spin only where it found one. Wavenumbers are with the slab held still, so by the reduced mass the stretch of a bond to one of its atoms is too low, by up to about half where that atom is much the lighter. Reactants and products are each at their lowest found, and apart, from runs that aren't among those timed here. For a metal complex that any cycle doses, a whole silane, H2, O2, O3 and N2O, that is only among the forms in which it lands from the gas. Free molecules and solids were relaxed in rev-vdW-DF2 too, in cells and meshes of their own, and each method has one cutoff for them and the slab. Atoms count as bonded within 1.22 times the sum of their covalent radii plus 0.1 Å, and hollows of different stacking aren't told apart.", "search": "The learned potential PET-MAD began 18 scans and 40 guesses with the bonds half made, and refined the lowest, which it also tried at 24 other places. Another learned potential climbed from 32 copies of the lowest tops. DFT tried 1 of the lowest paths, and a lower one may exist. Moves between sites and conformers are taken to be faster than the step. One calculator jumped between all these structures, which is the likely cause of any warning on its trajectory's energy.", "known_errors": ["Against 15 barriers of small molecules on Ru, Rh, Ir and NiAl, derived from measurements (three are those of functionals that match molecular beams, one of them RPBE), the mean absolute error was 0.41 eV (46% of the mean size) in rev-vdW-DF2, 0.50 (55%) in r²SCAN+rVV10, 0.35 (39%) in optB88-vdW and 0.16 (18%) in RPBE. On average rev-vdW-DF2 put the 7 from the gas 0.56 eV (77%) too low, the 5 splittings on the surface 0.29 eV (31%) too low and the 3 recombinations 0.28 eV (22%) too high. In rev-vdW-DF2, 29 differences between them of over 0.2 eV (0.87 on average) were 58% off, and 86% had the right sign. So rev-vdW-DF2 missed our pass mark (0.2 eV and 25%, with differences under 50% off and 85% right in sign). RPBE met it. Trends between faces are barely tested. No measured case had a halogen, a precursor or a large ligand, or was on Mo or a silicide.", "A random 162 steps were searched again on PET-MAD alone, about three times as hard and from another seed. In rev-vdW-DF2 its top was over 0.1 eV lower (about 14% of a typical barrier) in 24, and that much higher in 11. Only 10 of the lower ones were converged saddles that lead to the products, and those were at most 0.5 eV lower.", "As a test of the program alone, VASP made r²SCAN+rVV10 single points on the same structures for 1099 steps of smaller fragments without spin. Its barriers differed from our DFT code's by a mean 0.004 eV (0.6% of their mean size), and by at most 0.03."], "outcome": "On the lowest proposed path DFT found no saddle, and its start relaxed straight to the products. The top is no stationary point: DFT relaxed it with its reacting coordinates held where PET-MAD's path was highest, and with springs on any other bond within the adsorbate that was about to part.", "top_above_the_free_molecule_eV": {"rev-vdW-DF2": -2.73, "r²SCAN+rVV10": -3.18, "optB88-vdW": -2.83, "RPBE": -1.76, "range": "1.42 eV, 54% of their mean size (0.45 eV without RPBE)", "signs": "agree"}, "rates": {"about": "By transition-state theory, at kT/h over the highest in free energy of the top and the two sides, with no tunnelling, diffusion or count of equivalent paths. Where two fragments meet, a constant is per site, and is to be multiplied by both coverages. The adsorbate's atoms vibrate harmonically on a rigid slab, with imaginary modes and those under 50 cm⁻¹ raised to that, which understates the entropy of what is loosely bound.", "°C": [200, 300, 400], "backward": {"rev-vdW-DF2_zero_point_change_to_the_top_eV": -0.03, "rev-vdW-DF2_prefactor_over_the_top_at_300_°C_per_s": "1.7e+13", "log10_rate_constant_per_s": {"rev-vdW-DF2": [-13.0, -8.4, -5.1], "r²SCAN+rVV10": [-14.7, -9.8, -6.4], "optB88-vdW": [-13.1, -8.4, -5.2], "RPBE": [-12.0, -7.5, -4.4], "range": [2.7, 2.3, 2.0], "range_without_RPBE": [1.7, 1.4, 1.3]}}}, "in_rev-vdW-DF2": {"apart": {"O*": "O to 3 Rh", "O2*": "O to 2 Rh; O to 1 Rh"}, "along_the_path": {"top": {"eV_against_the_top_on_the_structures_mesh": 0.0, "parting_O1–O2_Å": 1.42, "bonded": "O to 1 Rh (×3)"}, "after": {"eV_against_the_top_on_the_structures_mesh": -2.31, "parting_O1–O2_Å": 3.33, "bonded": "O to 3 Rh; O to 1 Rh (×2)"}}, "at_the_top": {"bonds_to_the_slab_Å": {"O1–Rh(s)": [2.0], "O2–Rh(s)": [2.17], "O3–Rh(s)": [1.97]}, "own_bonds_Å": {"O1–O2": 1.42, "O2–O3": 1.51}, "bader_charge_e": -0.85, "bader_charges_e": {"O1": -0.36, "O2": -0.09, "O3": -0.41}, "work_function_eV": {"clean": 5.43, "with_it": 5.77}, "d_band_centre_of_the_bonded_atoms_when_clean_eV": -1.77, "largest_move_of_a_slab_atom_Å": 0.09, "wavenumbers_cm-1": "295i 101 135 185 329 424 480 526 691", "structure_Å": "O1 0.00 0.00 1.99; O2 -0.32 -1.38 2.01; O3 0.95 -2.19 1.85; Rh(s) 0.22 0.57 0.08; Rh(s) -1.11 -1.76 0.02; Rh(s) 1.64 -1.83 0.05"}}, "notes": ["O3* has no energy, as it relaxed to O2* + O*."], "doubts": ["Some of these results are doubtful; see the notes after them."], "notes_on_the_results": {"doubts": ["On PET-MAD the molecule broke as it landed in 45 of 48 tries, so it probably also has a faster way to split than this one."]}, "run_times": ["a search for a fragment's poses with the learned potential PET-MAD (67 atoms): 278 s on 16 vCPUs (AMD EPYC).", "a search for a step's saddles with the learned potential PET-MAD (67 atoms): 606 s on 16 vCPUs (AMD EPYC).", "rev-vdW-DF2 search for a saddle and its ends in our DFT code, with the learned potential PET-MAD choosing the steps, 2 runs (67 atoms): 509 to 702 s each on 16 vCPUs (AMD EPYC).", "rev-vdW-DF2 relaxation of a slab in our DFT code (64 atoms): 27 s on 16 vCPUs (AMD EPYC).", "rev-vdW-DF2 single point on a slab in our DFT code, with a search for lower electronic states, 3 runs (64 to 67 atoms): 21 to 254 s each on 16 vCPUs (AMD EPYC).", "r²SCAN+rVV10 single point on a slab in our DFT code, with a search for lower electronic states, 2 runs (64 to 67 atoms): 103 to 112 s each on 16 vCPUs (AMD EPYC).", "optB88-vdW single point on a slab in our DFT code, with a search for lower electronic states, 2 runs (64 to 67 atoms): 34 to 43 s each on 16 vCPUs (AMD EPYC).", "RPBE single point on a slab in our DFT code, with a search for lower electronic states, 2 runs (64 to 67 atoms): 26 to 28 s each on 16 vCPUs (AMD EPYC).", "searches for saddles and their ends with a learned potential, and not DFT (67 atoms): 23 s on one shared H100.", "rev-vdW-DF2 force constants of an adsorbate by finite differences in our DFT code (67 atoms): 211 s on 16 vCPUs (AMD EPYC)."]}